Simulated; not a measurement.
{"formula": "PuOCl2", "space_group": "Immm", "property": "refractive index and optical absorption", "method": {"name": "r²SCAN+rVV10 by independent particles, moved to HSE06's gap, without excitons, local fields, phonons or spin–orbit coupling", "program": "dft", "known_error": "We have no test on magnets, and in our tests on 54 other crystals with direct gaps over 1.2 eV, it missed the refractive index measured below the gap by 3% on average."}, "notes": ["Spin–orbit coupling, which is left out, splits a partly filled f shell, and may change the gap and this spectrum markedly.", "The onsets share the error of HSE06's gap. We have no test on such magnets, and in our tests on four magnetic dioxides of actinides HSE06 missed the measured gap by 0.3 eV on average.", "Coordinates of k are in the reciprocal axes of the conventional cell.", "The remaining notes are on the crystal's structure and ground state.", "A partly filled 5f shell has several states in r²SCAN, and a calculation can end in one that is up to 0.1 eV per atom above the lowest, with another gap and another ranking of the magnetic orders.", "r²SCAN puts the filled 5f levels of plutonium too high and the empty ones too low, so the real gap may be much wider than r²SCAN's, as it was by 1.5 to 2 eV in our tests of three dioxides.", "r²SCAN+rVV10 can choose the wrong magnetic order, or give one to a crystal that really has none."], "caution": "Some of these results are doubtful; see the notes after them.", "values": {"refractive_index_at_long_wavelengths": 2.02, "electronic_permittivity": 4.09, "refractive_index_at_589_nm": 2.12, "refractive_index_at_589_nm_by_polarisation": {"along a": 2.42, "along b": 2.03, "along c": 1.87}, "birefringence_at_long_wavelengths": 0.411, "birefringence_at_589_nm": 0.542, "abbe_number": null, "onset_of_direct_absorption_at_1_per_μm_eV": 3.05, "onset_above_band_gap_eV": 0.96, "onset_of_direct_absorption_at_10_per_μm_eV": 3.24, "direct_absorption_at_589_nm_per_μm": 0, "efficiency_of_an_ideal_solar_cell_0.5_μm_thick_by_direct_absorption_percent": 2.6}, "structure": {"cell": {"a": 4.107, "b": 4.252, "c": 10.754}, "sites": [["Pu", "2a", 0, 0, 0], ["O", "2b", 0, 0.5, 0.5], ["Cl", "4j", 0.5, 0, 0.3419]], "relaxed_in": "r²SCAN+rVV10", "starting_structure": "a calculated one from the Alexandria database"}, "ground_state": {"method": "r²SCAN+rVV10", "program": "dft", "energy_above_hull_meV_per_atom": 93, "magnetic_order": "ferromagnetic", "kind_of_order_is_decided_in_this_method": false}, "notes_on_the_results": {"notes": ["Every transition is moved up by 1.75 eV, which makes the least direct gap 3.03 eV, as in HSE06. The band gap in HSE06 is 2.09 eV, and without phonons nothing is absorbed between the two.", "The transition across r²SCAN+rVV10's least direct gap, at a point near k = (0.1, 0.43, 0), is forbidden or nearly so: its Kane energy 2|p|²/m is under 0.01 eV. No transition at that point up to 3.0 eV higher has a mean Kane energy of 1 eV.", "Some polarisation reaches 1 per μm at 3.03 eV, and at 3.18 eV all of them do, a spread of 0.14 eV. By axis, it is first reached at 3.03 eV along a, 3.09 eV along b and 3.18 eV along c.", "Up to 10 eV, the mean ε₂, smoothed by 0.1 eV, has peaks of 3.8 at 3.5 eV, 1.4 at 5.3 eV and 3.9 at 7.3 eV.", "The mean index rises by 0.1015 from 656 to 486 nm, for an Abbe number of 11.0, which doesn't count, since with phonons the crystal would absorb some of that light across its indirect gap.", "Sunlight (AM1.5G) offers 12.7 mA/cm² above the band gap of 2.09 eV, of which a film 500 nm thick on a mirror, with no reflection at its front, absorbs 1.6 by direct transitions. With only the radiative loss of a perfect absorber with that gap, a film's efficiency would be 2.6%. With so indirect a gap a real film also absorbs with a phonon's help, as silicon does, and could be far more efficient. That is as uncertain as the absorption near the edge.", "The shift exceeds the gap that it corrects, so the strength of the absorption near the edge is uncertain. Where that absorption is strong, the index is uncertain too, even at long wavelengths. In a magnet one shift for all transitions is crude, and those within an ion's own shell, which colour many such crystals, are missing. Local fields would lower the index and the absorption most for light polarised perpendicular to its layers. In our tests on four layered semiconductors, that index less the one within the layers was 0.2 to 0.6 too high, so a large birefringence may be half the real one, and a small one many times too small or of the wrong sign. With Pu, spin–orbit coupling could lower the edge by anything from almost nothing to about 1.2 eV, and no value from this spectrum is corrected for that. If p, d or f levels of Pu form a band edge, spin–orbit coupling mixes them, which can brighten a weak or forbidden transition, though not one that parity forbids, and can shrink the spread between polarisations. r²SCAN+rVV10 misplaces the f levels of Pu, so the transitions from or to them are unreliable.", "The remaining notes are on the crystal's structure and ground state.", "The crystal's relaxation moved far from the starting structure.", "The ground state's moments on plutonium are the spins alone, without the orbital moments that spin–orbit coupling brings. The real moments on plutonium, and their order, may be quite different, or they may vanish.", "The magnetic order is undecided, since the lowest states are too close to rank with confidence.", "The gap depends on the order: in r²SCAN+rVV10 and on the same k-points, another state, with opposed spins and no net moment, has a gap that is 0.08 eV wider."]}, "run_times": {"this_property": ["HSE06 single point with band energies, 2 runs (4 atoms, 75 k-points, bands at 7 k-points, spin-polarised): 50 to 80 s each on 16 vCPUs (AMD EPYC).", "PBEsol+U single point, 2 runs (4 atoms, 32 k-points, spin-polarised): 5 s each on 4 vCPUs (Intel Xeon).", "PBEsol+U search for the lowest filling of the orbitals (4 atoms, 32 k-points, spin-polarised, light settings): 14 s on 4 vCPUs (Intel Xeon).", "r²SCAN+rVV10 single point with independent-particle optics, 2 runs (4 atoms, 400 k-points, spin-polarised): 52 s (1 k-point for the optics, 19 empty bands) and 3.8 min (31 empty bands, k·p interpolation between the k-points) on 4 vCPUs (Intel Xeon).", "Together these used 55 vCPU-minutes."]}}